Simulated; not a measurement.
{"step": "Si–H + H in a bond of the channel → bare Si + H₂, in a cell of charge −1", "site": "a dangling bond on Si, backed by one Ge, one O and one Si", "place": "0.7 Å into the Si₀.₅Ge₀.₅ from interface 2, strained Si₀.₅Ge₀.₅(001) under SiO₂", "stack": "SiO₂ on strained Si₀.₅Ge₀.₅(001)", "series": ["H that takes the H off one passivated site (at H111, a dangling bond on Si, backed by one Ge, one O and one Si) in a stack of SiO₂ on strained Si₀.₅Ge₀.₅(001), by that H", "the step X–H + H in a bond of the channel → bare X + H₂, in a cell of charge −1 (X is the site's own atom), at the dangling bonds in a stack of SiO₂ on strained Si₀.₅Ge₀.₅(001)", "X–H + H in a bond of the channel → bare X + H₂, in a cell of charge −1 (X is the site's own atom), at the dangling bond that H111 leaves in a stack of SiO₂ on Si(001) (model 3), and in stacks of the same bonding, by the channel's share of Ge"], "model": "The clean cell has 208 atoms and is 10.9 × 10.9 Å in the plane. It repeats 18 Å of Si₀.₅Ge₀.₅ and 12 Å of amorphous SiO₂, with no vacuum. In the plane the Si₀.₅Ge₀.₅ has r²SCAN's lattice constant of Si (a = 5.444 Å). The alloy is ordered, but its atoms that bond to the film's anions are all Si, and so are those that bear H. Its band edges are those of a 16-atom cell, which in r²SCAN lay within 0.06 eV (about 10% of the gap) of the mean of six random 64-atom ones. The film is one small, fully bonded network of about 2.2 g/cm³, which stands in for the glass. The channel's atoms with one, two and three bonds to O number 2, 5 and 2 at interface 1, and 2, 5 and 0 at interface 2. The cell has the bonds of a model of SiO₂ on Si(001). That is one of 48 networks that were annealed by switching bonds under a model of springs, with six H atoms on chosen sorts of site. The learned potential PET-MAD relaxed the lowest, and r²SCAN chose among eight for a low energy, a clean gap, a small field in the channel and a usual density. The cell was aged until 47 anneals and pushes with PET-MAD proposed nothing that r²SCAN put 0.01 eV lower. r²SCAN then relaxed its atoms and its period. A real interface has many local structures, and this is only one. The disorder of so small a cell leaves a built-in field of about 0.5 V/nm in the film, in HSE06, which shifts its levels with depth.", "method": "Plane-wave PAW DFT in our DFT code, with waves that fade out about a cutoff of 510 eV and end at 561, the one k-point (¼, ¼, ¼) and 0.01 eV of Gaussian smearing. A model of springs sketched routes for this step, with its possible partners and the sides from which they meet. A learned potential followed those, and proposed 3 routes. The meta-GGA r²SCAN took a single point at each one's top, and relaxed the ends of the lowest 2, with all atoms free in a fixed lattice. It ran a climbing-image nudged elastic band of five inner images on 1 of them. The screened hybrid HSE06 then relaxed that route's ends and band again. The values in the double range-separated hybrid HISS are single points on HSE06's structures. A charge's periodic images are removed by this study's own solution of Komsa and Pasquarello's model for layered dielectrics. A band edge is the bulk's in the same functional, lined up by the potential in its layer. Every functional's start, top and end were solved with a search for lower electronic states. This is one step at one site of one model, and another mechanism can be lower. The energies have no vibrations, tunnelling or temperature.", "known_errors": "Against 10 measured activation energies of H₂'s reaction with dangling bonds and of the H's loss, with zero-point terms, HSE06 was 0.35 eV off on average (16% of their size). That missed our marks, but beat predicting no change between like cases. The others' mean misses were: HISS 0.36 eV (17%), r²SCAN 0.39 eV (18%). At the Si and Ge of a channel, its barriers counted from H₂ in the gas were on average 0.33 eV too low (21%), and its energies to free an H atom 0.48 eV too high (18%). Some of the measured barriers count from H₂ dissolved in the oxide, which could move that first error by 0.1 eV (6%) either way. Those are all in Si, SiGe, SiC or SiO₂, and no other material's, passivant's or step's energy was checked. This stack's HSE06 barrier for electrons from Si₀.₅Ge₀.₅ into amorphous SiO₂, as a mean over its interfaces, is 0.70 eV (23%) under one laboratory's measurement. In 162 cases drawn at random, a wider search from another seed found a top over 0.1 eV lower in r²SCAN for 11, by up to 1.05 eV (65% of its barrier). In 124 cases, VASP's r²SCAN barrier on the same structures differed by 0.01 eV on average (0.9%). A site alone was relaxed once from the clean stack's structure, with no search for lower forms. ", "notes": ["In HSE06 and r²SCAN H210 starts on Si12 alone, and not midway in a bond.", "In r²SCAN another route's end, with the products placed otherwise, lies 0.17 eV under this one's, so the barrier from there is that much higher."], "conventions": "The reaction energy is the end's less the start's. Each is this route's own local minimum, with the reactants or the products side by side, and their lowest form can lie well under it. Atoms keep their numbers in the clean stack, but for added ones and the site's own H, which follow those, and z runs across the layers. Each near atom is given in one periodic image, so a bond may cross the cell's edge. An IAO charge is an atom's charge in our DFT code's intrinsic atomic orbitals. This thin cell's gap is wider than the bulk's, so it can hold a carrier on atoms that it would leave in a thick layer.", "bonds_in_HSE06": {"broken": ["Si1–H209", "Si12–H210"], "formed": ["Si12–Ge20", "H209–H210"]}, "barrier_eV": {"HSE06": 1.21, "HISS": 1.38, "r²SCAN": 1.13}, "reverse_barrier_eV": {"HSE06": 0.19, "HISS": 0.25, "r²SCAN": 0.13}, "reaction_energy_eV": {"HSE06": 1.03, "HISS": 1.13, "r²SCAN": 1.0}, "eV over the neutral dangling bond alone, H₂ in the gas and an electron at the conduction edge of Si₀.₅Ge₀.₅": {"start": {"HSE06": -0.35, "HISS": -0.39, "r²SCAN": -0.3}, "top": {"HSE06": 0.86, "HISS": 0.99, "r²SCAN": 0.83}, "end": {"HSE06": 0.67, "HISS": 0.74, "r²SCAN": 0.7}}, "agreement_of_the_functionals": {"spread_of_the_barrier": "0.25 eV, or 21% of HSE06's barrier", "all_give_the_reaction_energy_one_sign": true}, "paths": {"HSE06": {"distance_along_it_angstrom": [0.0, 0.58, 1.18, 1.73, 2.08, 2.45, 2.83], "uncorrected_energy_eV": [0.0, 0.07, 0.49, 1.2, 1.11, 1.02, 1.0], "lengths_angstrom": {"Si1–H209": [1.46, 1.46, 1.52, 1.87, 2.08, 2.26, 2.38], "Si2–H210": [2.83, 2.78, 2.61, 2.63, 2.69, 2.74, 2.73], "Si12–Ge20": [2.82, 2.77, 2.7, 2.52, 2.44, 2.42, 2.42], "Si12–H210": [1.53, 1.53, 1.58, 1.99, 2.21, 2.34, 2.43], "H209–H210": [2.3, 2.01, 1.51, 0.91, 0.8, 0.77, 0.76]}}, "r²SCAN": {"distance_along_it_angstrom": [0.0, 0.33, 0.89, 1.32, 1.76, 2.33, 2.82], "uncorrected_energy_eV": [0.0, 0.02, 0.18, 0.69, 1.11, 1.01, 0.97], "lengths_angstrom": {"Si1–H209": [1.46, 1.46, 1.47, 1.59, 1.9, 2.2, 2.38], "Si2–H210": [2.82, 2.79, 2.69, 2.59, 2.62, 2.69, 2.72], "Si12–Ge20": [2.82, 2.8, 2.74, 2.67, 2.52, 2.43, 2.42], "Si12–H210": [1.53, 1.53, 1.54, 1.67, 2.04, 2.35, 2.49], "H209–H210": [2.3, 2.16, 1.79, 1.33, 0.9, 0.78, 0.76]}}}, "hydrogen's_vibrations_in_r²SCAN": {"moving_atoms_with_all_others_held": ["H209", "H210"], "harmonic_modes_per_cm": {"start": [627, 698, 770, 805, 1928, 2325], "top": [274, 571, 798, 1084, 1120, 1921], "end": [349, 476, 633, 666, 707, 3963]}, "note": "The top's unstable mode needs atoms that are held here, so it isn't among these, and the top's zero-point term keeps a mode too many.", "zero_point_energy_to_add_eV": {"barrier": {"H": -0.086, "D": -0.061}, "reverse_barrier": {"H": -0.063, "D": -0.045}, "reaction_energy": {"H": -0.022, "D": -0.016}}}, "rates": {"about": "Estimates as (kT/h) exp(−barrier/kT), with any zero-point term above, and with no entropy or tunnelling. They are for atoms that already lie as at that end, so the supply of a reactant isn't in them. A barrier under 0.15 eV has none, nor has a path with no top between its ends, or an end that is held or that lies over a dip. The isotope ratio is from the harmonic partition functions of the modes above. An error of 0.1 eV is a factor of 18 at 125 °C, and of 6 at 400 °C.", "forward at 125 °C": {"log10_per_second": {"HSE06": -1.3, "HISS": -3.5, "r²SCAN": -0.3}, "spread_in_decades": 3.2, "rate_over_that_with_D_for_every_moving_H": 1.8}, "forward at 400 °C": {"log10_per_second": {"HSE06": 4.7, "HISS": 3.5, "r²SCAN": 5.3}, "spread_in_decades": 1.8, "rate_over_that_with_D_for_every_moving_H": 1.3}, "reverse at 125 °C": {"log10_per_second": {"HISS": 10.6}, "rate_over_that_with_D_for_every_moving_H": 2.0}, "reverse at 400 °C": {"log10_per_second": {"HISS": 11.7}, "rate_over_that_with_D_for_every_moving_H": 1.6}}, "electrons_in_HSE06": {"gap of Si₀.₅Ge₀.₅, eV": 0.74, "start": {"iao_charges": {"H209": -0.11, "H210": -0.18, "Si1": 0.71, "Si2": 1.04, "Si12": -0.04}}, "top": {"iao_charges": {"H209": 0.01, "H210": -0.15, "Si1": 0.41, "Si2": 1.06, "Si12": -0.09}, "localised orbitals over the valence edge of Si₀.₅Ge₀.₅": [{"eV": 0.4, "spin": "both", "filling": 1.0, "largest_shares": {"Si1": 0.22, "H210": 0.11, "H209": 0.09, "Si10": 0.06}}]}, "end": {"iao_charges": {"H209": 0.04, "H210": -0.06, "Si1": 0.25, "Si2": 1.06, "Si12": -0.13}, "localised orbitals over the valence edge of Si₀.₅Ge₀.₅": [{"eV": 0.3, "spin": "both", "filling": 1.0, "largest_shares": {"Si1": 0.37, "Si10": 0.09, "Ge9": 0.08, "O154": 0.06}}]}}, "ends_in_HSE06": {"start": [{"atom": "H209", "bonds_angstrom": {"Si1": 1.461}}, {"atom": "H210", "bonds_angstrom": {"Si12": 1.531}}, {"atom": "Si1", "bonds_angstrom": {"H209": 1.461, "O154": 1.64, "Si10": 2.334, "Ge9": 2.366}, "bond_angles_degrees": [105.4, 106.2, 107.7, 108.2, 114.5, 115.1]}, {"atom": "Si2", "bonds_angstrom": {"O187": 1.657, "O175": 1.657, "Si12": 2.344, "Ge13": 2.36}, "bond_angles_degrees": [96.9, 104.3, 110.3, 110.6, 115.9, 117.1]}, {"atom": "Si12", "bonds_angstrom": {"H210": 1.531, "Si2": 2.344, "Si3": 2.358, "Si17": 2.376}, "bond_angles_degrees": [91.2, 91.6, 93.1, 116.7, 120.0, 123.0]}], "end": [{"atom": "H209", "bonds_angstrom": {"H210": 0.76}}, {"atom": "H210", "bonds_angstrom": {"H209": 0.76}}, {"atom": "Si1", "bonds_angstrom": {"O154": 1.692, "Si10": 2.391, "Ge9": 2.45}, "bond_angles_degrees": [94.6, 100.0, 102.6]}, {"atom": "Si2", "bonds_angstrom": {"O187": 1.644, "O175": 1.655, "Ge13": 2.359, "Si12": 2.38}, "bond_angles_degrees": [96.7, 104.1, 106.2, 111.3, 118.6, 120.4]}, {"atom": "Si12", "bonds_angstrom": {"Si2": 2.38, "Si17": 2.382, "Si3": 2.397, "Ge20": 2.419}, "bond_angles_degrees": [101.3, 102.5, 105.4, 113.0, 114.3, 117.7]}]}, "near_atoms_in_HSE06_angstrom": {"start": {"H210": [-0.25, 0.13, 0.15], "H209": [0.13, -2.01, -0.59], "Si12": [0.62, 0.96, 1.1], "O187": [2.2, -1.26, -0.79], "Si2": [2.57, -0.03, 0.25], "O156": [-2.58, 0.32, -0.78], "Si1": [-0.51, -2.89, 0.38], "Si139": [-1.85, 1.3, -1.82], "O207": [-0.77, 0.46, -2.68], "O160": [-1.08, 2.55, -1.15], "Si3": [-0.18, 2.98, 0.19], "Ge9": [-1.77, -1.49, 1.82], "Si17": [-0.32, -0.05, 3.04], "Si6": [-3.34, -0.32, 0.51], "O178": [0.78, -1.66, -3.02], "Si133": [2.25, -1.5, -2.38], "O175": [3.4, 1.06, -0.68], "Si142": [-0.34, -0.71, -3.69], "O154": [-1.4, -3.94, -0.52], "O181": [2.96, -0.15, -2.97], "O205": [1.0, 4.06, -0.22], "Si128": [3.66, 1.15, -2.28], "Ge13": [3.87, -1.3, 1.75], "Ge20": [2.19, 2.5, 2.87], "Si10": [0.96, -4.15, 1.68], "Si129": [-2.27, -4.41, -1.79]}, "top, those over 0.1 Å from the start": {"H210": [0.0, 0.0, 0.0], "H209": [-0.06, -0.89, -0.17], "Si12": [0.87, 1.15, 1.37], "Si1": [-0.37, -2.7, 0.24], "O154": [-1.21, -3.78, -0.7], "Ge20": [2.26, 2.58, 2.91]}, "end, those over 0.1 Å from the start": {"H210": [-0.03, 0.24, -0.39], "H209": [-0.15, -0.51, -0.5], "Si12": [0.98, 1.28, 1.55], "O187": [2.12, -1.15, -0.71], "Si1": [-0.33, -2.82, 0.01], "O207": [-0.86, 0.54, -2.83], "O160": [-1.02, 2.44, -1.06], "Ge9": [-1.61, -1.57, 1.69], "Si133": [2.17, -1.45, -2.29], "Ge20": [2.36, 2.65, 2.99], "Si10": [0.88, -4.11, 1.62]}}, "run_times": ["r²SCAN relaxation in our DFT code (208 atoms): 57 s on 16 vCPUs (AMD EPYC).", "r²SCAN single point with a search for lower states in our DFT code, 5 runs (207 to 209 atoms): 113 to 144 s each on 16 vCPUs (AMD EPYC).", "sketches of the reaction's routes from a model of springs: 5 s on 2 vCPUs (AMD EPYC).", "searches for saddles and their ends with a learned potential, and not DFT (209 atoms): 69 s on one shared H100.", "r²SCAN single point in our DFT code, 3 runs (209 atoms): 48 to 131 s each on 16 vCPUs (Intel Xeon, Intel Xeon 6975P-C).", "r²SCAN relaxation of a reaction's end in our DFT code, 5 runs (207 to 209 atoms): 62 to 171 s each on 16 vCPUs (AMD EPYC, AMD EPYC 9755).", "r²SCAN elastic band in our DFT code (209 atoms): 461 s on 16 vCPUs (AMD EPYC).", "HSE06 relaxation in our DFT code (208 atoms): 292 s on 16 vCPUs (AMD EPYC).", "HSE06 single point with a search for lower states in our DFT code, 2 runs (207 to 208 atoms): 31 to 32 s each on one H200.", "HSE06 relaxation of a reaction's end in our DFT code, 2 runs (209 atoms): 352 to 406 s each on 16 vCPUs (AMD EPYC, Intel Xeon 6975P-C).", "HSE06 elastic band in our DFT code (209 atoms): 2,885 s on 32 vCPUs (AMD EPYC).", "HSE06 single point with a search for lower states in our DFT code, 3 runs (209 atoms): 538 to 906 s each on 32 vCPUs (AMD EPYC, Intel Xeon).", "HSE06 relaxation of a reaction's end in our DFT code (207 atoms): 24 s on one H200.", "HISS single point with a search for lower states in our DFT code, 3 runs (209 atoms): 600 to 726 s each on 32 vCPUs (AMD EPYC, Intel Xeon).", "HISS single point with a search for lower states in our DFT code (208 atoms): 64 s on one H100.", "HISS single point with a search for lower states in our DFT code (207 atoms): 46 s on one H200.", "r²SCAN displacements of hydrogen in our DFT code, 3 runs (209 atoms): 297 to 440 s each on 16 vCPUs (AMD EPYC, Intel Xeon 6975P-C)."]}